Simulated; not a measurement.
{"formula": "SrCaAu", "space_group": "Pnma", "property": "electric field gradients and quadrupole couplings", "method": {"name": "r²SCAN", "program": "dft", "known_error": "These runs use's own PAW data, which differ from the ground state's."}, "notes": ["The gradients are for atoms at rest. Vzz is the tensor's principal value of largest size. A coupling is the size of eQVzz/h, for the isotope's tabulated quadrupole moment Q (Stone, IAEA, INDC(NDS)-0833, 2021).", "Spin–orbit coupling is left out, which can move the gradients at and beside Au. In our tests it moved some heavy elements' by next to nothing, and Bi's in Bi₂Se₃ by over half."], "caution": "Some of these results are doubtful; see the notes after them.", "values": {"sites": {"Sr": {"Vzz_1e21_V_per_m2": 2.62, "asymmetry": 0.16, "isotope": "87Sr", "quadrupole_coupling_size_MHz": 19.3, "highest_NQR_line_MHz": 3.22}, "Ca": {"Vzz_1e21_V_per_m2": 0.85, "asymmetry": 0.88, "isotope": "43Ca", "quadrupole_coupling_size_MHz": 0.843, "highest_NQR_line_MHz": 0.166}, "Au": {"Vzz_1e21_V_per_m2": -7.67, "asymmetry": 0.38, "Vzz_axis": "at 55° to its shortest bond (to Ca)", "isotope": "197Au", "quadrupole_coupling_size_MHz": 101, "highest_NQR_line_MHz": 52.0}}}, "structure": {"cell": {"a": 8.23, "b": 4.744, "c": 9.699}, "sites": [["Sr", "4c", 0.0253, 0.25, 0.1714], ["Ca", "4c", 0.143, 0.25, 0.5655], ["Au", "4c", 0.2701, 0.25, 0.8758]], "relaxed_in": "r²SCAN", "starting_structure": "a guess, made by putting other elements into another crystal's structure, and relaxing or resizing it with learned potentials"}, "ground_state": {"method": "r²SCAN", "program": "dft", "energy_above_hull_meV_per_atom": 8, "magnetic_order": "none"}, "notes_on_the_results": {"notes": ["By Löwdin's projections in the DFT code, Au's d orbitals hold 9.69 electrons, and dxy + dx²−y² − (dxz + dyz)/2 − dz² is 0.00, with z along the axis of Vzz. These counts move charge from anions to cations, so they compare only between sites with like neighbours, and to about 0.03 electron. A positive imbalance makes Vzz more positive, but uneven p orbitals, which aren't counted, often outweigh it.", "The gradient at Au is less sure than the known error says. Those of linear gold(I) were 11 to 38% too small, and those of square-planar gold(III) up to 1.9 mm/s off, most of all where the measured one is near zero.", "At Sr and Ca, a coarser mesh of k-points may change the gradient by up to a quarter, or by 0.04 × 10²¹ V/m² where it is small.", "Where the asymmetry is near 1, Vzz's sign and axis say little.", "The remaining notes are on the crystal's structure and ground state.", "The crystal lies 8 meV per atom above another structure of this formula, one from Alexandria in space group Pbca."]}, "run_times": {"this_property": ["r²SCAN single point with electric field gradients (12 atoms, 500 k-points): 50 s on 4 vCPUs (Intel Xeon).", "r²SCAN single point with electric field gradients on a coarser k-mesh as a check (12 atoms, 240 k-points): 28 s on 4 vCPUs (Intel Xeon).", "r²SCAN single point (12 atoms, 240 k-points): 16 s on 16 vCPUs (AMD EPYC).", "Together these used 9.5 vCPU-minutes."]}}